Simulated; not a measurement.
{"material": "amorphous SiO₂/largely crystalline HfO₂ with an oxide layer of 75% Ce and 25% Tc", "family": "dipole layers between amorphous silica and largely crystalline hafnia", "design": {"dopant": "Ce", "codopant": "Tc", "share": 25}, "added_cations_1e14_per_cm2": {"Ce": 5.44, "Tc": 1.81}, "method": "Learned potentials made this structure. NEP89 quenched the two films, and PET-MAD relaxed them, and then, with every mass set to 25 u, melted the middle of the stack at 5000 K, held it at 3200 K for 4.5 ps, cooled it to 1400 K in 9 ps and then to 100 K, and relaxed it. r²SCAN at 500 eV (PAW, Γ point, dipole correction) then relaxed it for up to 12 steps, towards 0.12 eV/Å. Atoms tagged 0 stayed where the potentials put them, and those tagged 2 moved as one body. The undoped stacks' and crystalline oxides' values were calculated beforehand in the DFT code, with the same PAW files. A threshold shift is the vacuum step of a blank, which is the same stack with a layer of HfO₂, less this stack's. In trials with Tc alone, no chain of bonds joined the silica to the hafnia in 8 of 11 cells. The shift of such a cell is that of two separate faces with the oxide between them, and not of a bonded gate stack.", "check_against_measurements": "This method missed its check: for six elements, differences between mean shifts were 0.32 V off, where 0.25 was allowed and predicting no change gives 0.44. That supports a large change's direction, and not its size. The other quantities are unchecked. No measured shift was compared for Ce. No measured shift was compared for Tc.", "limits": "There is no silicon channel, gate metal or fixed charge, and the layer was put at the interface by hand. The potentials have no explicit long-range electrostatics. PET-MAD's energies favour large dipoles more than r²SCAN's do, so it probably exaggerates differences between layers. The slab's free faces can set its gap. The melt's height is fixed by an assumed volume for each oxide, which the added thickness mostly repeats.", "note": "This is one small glass. Its step scatters from glass to glass by 0.6 to 1.2 V, depending on the layer, so only the mean of many is a prediction. A state's shares are as the DFT code divides it among the atoms, and another division would give other shares.", "zero_of_the_shifts": "The blank only adds HfO₂ to HfO₂, which should shift nothing, yet its vacuum step lies 0.26 ± 0.05 V from that of the stack with no layer, for an unknown cause. So the zero of these shifts is unsure by about that much, and those from the blank were mostly more negative than the measured ones.", "threshold_shift_of_all_cells_V": {"mean": -0.52, "standard_error": 0.061, "cells": 114, "mean_from_the_stack_with_no_layer": -0.253}, "r2SCAN": {"vacuum_step_hafnia_less_silica_eV": -0.544, "slab_gap_eV": 0.7, "highest_filled_state_shares": {"O": 0.93, "Si": 0.0, "Hf": 0.05, "Tc": 0.0, "Ce": 0.02}, "lowest_empty_state_shares": {"O": 0.04, "Si": 0.0, "Hf": 0.0, "Tc": 0.01, "Ce": 0.95}, "threshold_shift_V": -0.873, "largest_force_left_eV_per_angstrom": 1.221, "dopants": {"Ce": {"effective_coordination_number": 4.48, "oxygen_bond_angstrom": 2.198, "share_of_its_oxygens_on_Si": 0.54, "share_of_its_oxygens_on_Hf": 0.39}, "Tc": {"effective_coordination_number": 3.81, "oxygen_bond_angstrom": 1.731, "share_of_its_oxygens_on_Si": 0.22, "share_of_its_oxygens_on_Hf": 0.11}}, "Si_O_Si_bridges": 38, "oxygens_on_one_Si": 20, "O_O_bonds": 0}, "structure_from_the_learned_potentials": {"cell_angstrom": [10.5, 10.5, 30.0], "elements": "O O O O O O Si O O O O O Si Si O O Si O O Si O O Si Si O O O Si O Si Si O O O O O Si O O O Si O O Si Si Si O Si Si Si Si Si O O Si Si O O O O O Si O O Si O O O O O O O Hf O Hf Hf O Hf Hf Hf O Hf O O O O O O O Hf Hf O Hf Hf O O O O Hf O O O Hf O O O O Hf O O O O O Hf O O O Hf Hf Hf O Hf O O O Hf Hf O O O O O O O O O O Hf Hf O O O Hf O Tc O O Ce O Ce Ce O O O O O O O O O O O O O Ce O Ce Ce O Tc O", "tags": "110111010000111101000011111101010110011010100010111110011111100110000001211121212222122121212111212211212112111221112111122221221122122221211122111111111111111111111111111", "positions_angstrom": [[8.957, 2.014, 14.478], [9.761, 8.357, 15.2], [5.738, 10.232, 6.148], [1.6, 4.159, 11.01], [4.648, 1.303, 17.555], [1.756, 10.202, 9.794], [6.43, 6.566, 7.376], [10.499, 3.271, 16.004], [1.25, 0.537, 7.261], [0.655, 1.933, 5.141], [3.642, 8.702, 6.586], [6.142, 5.999, 8.898], [3.53, 0.549, 12.314], [4.914, 6.488, 9.864], [10.084, 1.386, 8.883], [9.91, 0.65, 11.269], [0.728, 7.141, 7.777], [2.319, 2.035, 9.168], [9.621, 7.134, 5.23], [8.644, 1.46, 8.115], [10.139, 5.967, 7.535], [3.02, 0.403, 5.468], [3.232, 0.908, 16.767], [10.242, 9.409, 16.338], [3.99, 5.308, 10.397], [7.374, 10.035, 11.309], [8.131, 7.387, 12.368], [9.591, 1.89, 15.931], [0.461, 9.756, 5.035], [2.803, 5.161, 11.529], [0.999, 1.764, 8.298], [5.908, 7.154, 11.029], [2.16, 6.698, 7.125], [0.991, 7.314, 9.337], [7.786, 1.983, 12.271], [4.944, 6.432, 6.662], [1.363, 0.512, 5.644], [7.959, 1.81, 9.664], [7.822, 4.887, 10.953], [7.773, 0.113, 7.889], [3.118, 0.612, 9.4], [8.379, 9.39, 5.719], [3.565, 0.842, 19.884], [7.14, 9.61, 6.776], [4.124, 10.233, 6.525], [3.674, 7.267, 7.297], [4.023, 0.656, 10.721], [10.28, 2.947, 6.125], [0.727, 7.203, 10.926], [8.967, 6.938, 15.471], [0.396, 4.423, 14.821], [8.201, 0.884, 11.078], [7.32, 0.024, 14.015], [0.056, 8.493, 7.182], [9.87, 8.713, 5.729], [0.817, 10.237, 11.192], [9.895, 5.708, 14.929], [7.471, 7.31, 14.953], [1.884, 0.323, 12.272], [0.023, 3.847, 13.33], [1.49, 5.515, 17.398], [9.252, 5.818, 6.178], [8.962, 2.128, 6.663], [3.584, 4.74, 12.849], [7.508, 1.625, 13.893], [9.746, 4.379, 5.534], [3.961, 7.389, 8.892], [6.796, 8.162, 7.439], [7.65, 5.815, 6.584], [4.055, 0.388, 8.019], [0.745, 3.134, 7.441], [0.38, 8.694, 11.458], [5.214, 6.646, 23.434], [8.562, 4.224, 20.735], [5.426, 0.065, 19.252], [6.317, 2.478, 17.156], [5.214, 2.762, 24.908], [6.792, 8.001, 20.804], [3.464, 4.058, 24.538], [1.519, 0.292, 19.733], [1.714, 2.762, 24.91], [6.965, 9.309, 24.535], [10.464, 0.279, 23.149], [6.964, 2.808, 22.953], [6.476, 4.011, 18.71], [5.217, 8.014, 24.906], [5.214, 10.454, 24.96], [1.068, 8.789, 16.939], [3.462, 2.807, 22.953], [1.972, 7.378, 17.967], [3.464, 9.308, 24.535], [10.135, 9.805, 19.872], [6.962, 4.058, 24.538], [10.212, 2.906, 20.75], [5.144, 6.739, 21.283], [0.189, 4.236, 19.299], [3.464, 0.28, 23.146], [0.206, 7.1, 19.143], [8.712, 6.644, 23.436], [10.468, 8.058, 22.949], [2.414, 8.957, 19.17], [8.636, 1.672, 21.265], [10.464, 9.306, 24.537], [1.635, 1.967, 21.175], [3.465, 5.531, 23.149], [1.964, 4.538, 15.077], [5.393, 1.58, 21.328], [1.714, 6.644, 23.433], [7.377, 9.598, 19.755], [10.349, 1.631, 19.202], [5.093, 9.251, 20.842], [8.715, 8.013, 24.907], [8.714, 10.455, 24.965], [6.94, 2.961, 20.761], [3.321, 10.08, 15.886], [8.507, 2.017, 17.135], [10.465, 2.806, 22.956], [8.642, 0.423, 18.804], [0.185, 8.177, 20.881], [3.668, 2.601, 20.832], [2.023, 1.023, 17.852], [5.215, 1.395, 23.435], [3.465, 8.057, 22.951], [1.714, 5.204, 24.961], [5.214, 5.204, 24.962], [5.081, 5.375, 19.546], [1.714, 1.394, 23.437], [8.716, 2.763, 24.91], [3.362, 7.374, 16.293], [5.23, 4.091, 21.07], [8.71, 5.204, 24.964], [6.963, 5.53, 23.148], [1.752, 6.897, 21.369], [6.968, 8.059, 22.95], [1.714, 8.012, 24.904], [6.967, 0.282, 23.147], [1.715, 10.453, 24.963], [3.364, 8.125, 20.809], [10.463, 4.058, 24.54], [5.129, 8.893, 18.181], [3.449, 3.836, 19.243], [8.762, 7.204, 21.165], [8.716, 1.395, 23.439], [10.462, 5.53, 23.15], [3.637, 8.411, 14.91], [2.158, 8.574, 14.137], [2.86, 2.217, 15.884], [10.075, 3.828, 11.387], [6.894, 1.643, 19.215], [6.386, 8.907, 13.132], [1.867, 3.61, 17.601], [6.826, 0.153, 17.417], [6.765, 6.682, 19.247], [9.029, 9.466, 17.43], [1.76, 9.526, 21.389], [10.425, 0.493, 15.943], [8.697, 6.608, 17.069], [10.013, 6.116, 11.157], [8.419, 7.459, 9.559], [6.429, 2.386, 14.857], [4.439, 7.334, 13.824], [3.556, 6.678, 19.199], [3.866, 1.881, 13.13], [2.069, 6.631, 11.642], [6.76, 8.578, 16.988], [5.491, 9.028, 15.255], [9.025, 5.707, 19.052], [4.064, 3.503, 14.522], [4.344, 9.782, 12.932], [7.795, 6.624, 10.87], [4.989, 3.833, 16.432]]}, "structure_after_r2SCAN": {"cell_angstrom": [10.5, 10.5, 30.0], "elements": "O O O O O O Si O O O O O Si Si O O Si O O Si O O Si Si O O O Si O Si Si O O O O O Si O O O Si O O Si Si Si O Si Si Si Si Si O O Si Si O O O O O Si O O Si O O O O O O O Hf O Hf Hf O Hf Hf Hf O Hf O O O O O O O Hf Hf O Hf Hf O O O O Hf O O O Hf O O O O Hf O O O O O Hf O O O Hf Hf Hf O Hf O O O Hf Hf O O O O O O O O O O Hf Hf O O O Hf O Tc O O Ce O Ce Ce O O O O O O O O O O O O O Ce O Ce Ce O Tc O", "tags": "110111010000111101000011111101010110011010100010111110011111100110000001211121212222122121212111212211212112111221112111122221221122122221211122111111111111111111111111111", "positions_angstrom": [[9.288, 3.088, 14.331], [10.098, 9.402, 15.324], [5.738, 10.232, 6.148], [1.667, 4.217, 11.19], [4.975, 2.132, 17.716], [1.953, 10.217, 9.855], [6.43, 6.566, 7.376], [10.861, 4.262, 16.056], [1.25, 0.537, 7.261], [0.655, 1.933, 5.141], [3.642, 8.702, 6.586], [6.142, 5.999, 8.898], [3.715, 0.93, 12.338], [4.856, 6.423, 9.814], [10.098, 1.247, 8.815], [10.18, 0.824, 11.243], [0.728, 7.141, 7.777], [2.318, 2.059, 9.16], [9.621, 7.134, 5.23], [8.644, 1.46, 8.115], [10.139, 5.967, 7.535], [3.02, 0.403, 5.468], [3.588, 1.721, 16.884], [10.622, 10.456, 16.441], [3.992, 5.186, 10.3], [7.619, 10.45, 11.482], [8.003, 7.663, 12.332], [9.882, 2.947, 15.877], [0.461, 9.756, 5.035], [2.883, 5.272, 11.532], [0.999, 1.764, 8.298], [5.739, 7.163, 11.006], [2.16, 6.698, 7.125], [0.917, 7.392, 9.337], [8.335, 2.448, 12.116], [4.944, 6.432, 6.662], [1.363, 0.512, 5.644], [8.049, 1.947, 9.61], [7.838, 5.128, 11.134], [7.773, 0.113, 7.889], [3.218, 0.704, 9.425], [8.379, 9.39, 5.719], [3.904, 1.775, 20.041], [7.14, 9.61, 6.776], [4.124, 10.233, 6.525], [3.674, 7.267, 7.297], [4.159, 0.882, 10.717], [10.28, 2.947, 6.125], [0.838, 7.353, 10.945], [9.438, 7.922, 15.587], [0.941, 5.459, 15.013], [8.534, 1.178, 11.037], [7.974, 0.758, 14.151], [0.056, 8.493, 7.182], [9.87, 8.713, 5.729], [1.046, 10.366, 11.248], [10.472, 6.762, 15.084], [7.984, 8.131, 14.912], [2.099, 0.518, 12.3], [0.715, 4.875, 13.526], [1.744, 6.477, 17.579], [9.252, 5.818, 6.178], [8.962, 2.128, 6.663], [3.743, 5.156, 12.864], [7.929, 2.31, 13.74], [9.746, 4.379, 5.534], [3.961, 7.389, 8.892], [6.796, 8.162, 7.439], [7.65, 5.815, 6.584], [4.055, 0.388, 8.019], [0.745, 3.134, 7.441], [0.559, 8.842, 11.539], [5.558, 7.53, 23.592], [8.89, 5.116, 20.815], [5.768, 0.973, 19.457], [6.675, 3.375, 17.443], [5.557, 3.646, 25.066], [7.154, 8.862, 20.956], [3.808, 4.942, 24.696], [1.882, 1.211, 19.863], [2.058, 3.647, 25.068], [7.309, 10.194, 24.693], [10.808, 1.164, 23.307], [7.308, 3.693, 23.111], [6.712, 4.866, 18.854], [5.56, 8.899, 25.063], [5.558, 11.339, 25.118], [1.441, 9.782, 17.025], [3.806, 3.692, 23.111], [2.32, 8.35, 18.088], [3.808, 10.193, 24.693], [10.487, 10.749, 20.089], [7.306, 4.943, 24.695], [10.562, 3.819, 20.903], [5.485, 7.633, 21.435], [0.586, 5.183, 19.515], [3.808, 1.165, 23.304], [0.559, 8.1, 19.291], [9.056, 7.529, 23.593], [10.811, 8.943, 23.107], [2.798, 9.876, 19.318], [8.99, 2.571, 21.427], [10.808, 10.19, 24.694], [1.973, 2.889, 21.3], [3.809, 6.415, 23.306], [2.486, 5.462, 15.395], [5.728, 2.479, 21.48], [2.057, 7.529, 23.591], [7.746, 10.454, 19.911], [10.667, 2.584, 19.309], [5.441, 10.133, 20.994], [9.058, 8.898, 25.064], [9.057, 11.34, 25.122], [7.283, 3.865, 20.981], [3.73, 10.934, 15.926], [8.721, 3.128, 16.988], [10.809, 3.69, 23.113], [9.013, 1.322, 19.059], [0.536, 9.103, 21.069], [4.007, 3.522, 20.99], [2.363, 1.802, 17.957], [5.559, 2.28, 23.593], [3.809, 8.942, 23.109], [2.058, 6.088, 25.118], [5.557, 6.089, 25.12], [5.417, 6.301, 19.725], [2.058, 2.279, 23.595], [9.059, 3.648, 25.068], [3.778, 8.304, 16.531], [5.562, 5.001, 21.246], [9.054, 6.089, 25.122], [7.306, 6.415, 23.306], [2.089, 7.79, 21.518], [7.311, 8.944, 23.108], [2.057, 8.897, 25.062], [7.31, 1.167, 23.305], [2.059, 11.338, 25.121], [3.712, 9.006, 20.971], [10.807, 4.943, 24.697], [5.539, 9.806, 18.352], [3.812, 4.738, 19.354], [9.122, 8.093, 21.305], [9.06, 2.28, 23.596], [10.806, 6.415, 23.308], [3.994, 9.205, 15.038], [2.479, 9.182, 14.344], [3.22, 3.027, 15.99], [10.251, 4.227, 11.945], [7.276, 2.542, 19.44], [6.85, 9.578, 13.456], [2.328, 4.578, 17.658], [7.238, 1.117, 17.609], [7.13, 7.542, 19.404], [9.475, 10.518, 17.592], [2.129, 10.43, 21.525], [10.692, 1.532, 15.932], [9.096, 7.625, 17.17], [10.155, 6.311, 11.365], [8.333, 7.465, 9.606], [6.637, 3.096, 14.226], [4.872, 8.031, 14.125], [3.892, 7.573, 19.336], [3.911, 2.354, 13.034], [2.253, 6.782, 11.47], [7.182, 9.547, 17.179], [5.949, 9.864, 15.43], [9.49, 6.634, 19.172], [4.49, 3.957, 14.434], [4.637, 10.339, 13.131], [7.588, 6.804, 10.945], [5.542, 4.47, 16.321]]}, "run_times": ["melt and quench of 2 cells with the learned potential PET-MAD, 64 runs (171 atoms): 2,659 to 7,281 s each on 4 vCPUs (AMD EPYC, Intel Xeon).", "r²SCAN relaxation, 127 runs (171 atoms): 703 to 15,956 s each on 16 vCPUs (AMD EPYC, Intel Xeon).", "HSE06 single point, 4 runs (171 atoms): 905 to 3,491 s each on 16 vCPUs (AMD EPYC, Intel Xeon).", "r²SCAN relaxation, with no result as it passed its time limit: 21,604 s on 16 vCPUs (AMD EPYC)."]}